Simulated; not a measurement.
{"material": "amorphous Hf₀.₆Ca₀.₄O₁.₃₇N₀.₁₅ on 4H-SiC", "family": "amorphous insulators on GaN and silicon carbide", "design": {"channel": "4H-SiC", "host": "Hf", "guest": "Ca", "share": 0.4, "nitrogen": 0.1}, "what": "one cell of amorphous Hf₀.₆Ca₀.₄O₁.₃₇N₀.₁₅", "formula": "Ca16Hf24N6O55", "method": "Quenched from the melt with the learned potential PET-MAD, which also gave the vibrations, and relaxed with its cell in r²SCAN (our DFT code). The gap with vibrations is from one snapshot, so its difference from the gap at rest is noisy. A gap is at Γ. It passes over one filled level for every 20 anions, and up to as many empty ones that are spread over fewer than ten atoms. The optical permittivity is from r²SCAN in VASP.", "check_against_measurements": {"summary": "Barriers for holes were compared with 18 photoemission values from three groups, mostly of simple oxides on GaN. A change of insulator within one group's values was 0.63 eV off, against 1.03 eV for predicting no change, but among the metal oxides alone it was hardly better than predicting no change. Barriers for electrons failed the same check (1.6 eV off, no better than no change), and oxynitrides, the interface's own dipole and the other properties are unchecked.", "properties": {"barrier for holes": {"bar": "missed, with an error in a change of 0.63 eV, where 0.5 was allowed and predicting no change gives 1.03", "least_change_taken_as_resolved": "0.65 eV"}}, "failed": {"barrier for electrons": "an error in a change of 1.63 eV, against a bar of 0.50 and 1.60 for predicting no change"}}, "known_limit": "Against 12 measured cases on GaN and SiC, ten of this method's conduction edges were within about 0.8 eV, as often high as low. MgO's was about 3 eV too low, and that of an oxide of Al and Ti 1.5 eV too high. So a change in the barrier for electrons between insulators was no better than predicting none.", "caveats": ["By our own rule, a cell is partly crystallised if its cations' strongest Bragg peak is over half a perfect crystal's. Glassy ones have 0.15 to 0.4 of it, and some lie between.", "The hybrid's gaps of these glasses can miss those of real films by about 2 eV either way. Silica's is 9.9 eV against a measured 8.9 (Afanas'ev and Stesmans, 2000), and MgO's barriers on GaN are 2.3 eV for holes and 0.1 for electrons, against a measured 1.2 and 2.8 (Supardan and colleagues, 2019)."], "quench_ps": 14.1, "partly_crystallised": false, "density_g_cm3": 6.7, "optical_permittivity_zz": 3.761, "gap_ev": {"r2scan": 4.111, "hse06": 4.989, "dielectric_dependent_pbe0": 5.857, "dielectric_dependent_pbe0_with_vibrations": 5.703}, "cations": {"Ca": {"anions_around": 5.938, "median_bond_angstrom": 2.365}, "Hf": {"anions_around": 5.667, "median_bond_angstrom": 2.087}}, "largest_force_left_ev_angstrom": 0.034, "structure_from_learned_potential": {"lattice_angstrom": [[11.349, 0.0, 0.0], [0.0, 11.349, 0.0], [0.0, 0.0, 11.349]], "sites_fractional": [["O", 0.9685, 0.4776, 0.1532], ["O", 0.6479, 0.8584, 0.3315], ["O", 0.6943, 0.101, 0.1584], ["O", 0.7521, 0.1548, 0.9489], ["Hf", 0.7315, 0.6983, 0.3536], ["O", 0.272, 0.2588, 0.0904], ["O", 0.8105, 0.2064, 0.6823], ["O", 0.8278, 0.701, 0.4989], ["N", 0.5541, 0.1652, 0.6125], ["Ca", 0.4612, 0.5035, 0.2519], ["Ca", 0.9258, 0.0842, 0.3759], ["O", 0.3803, 0.839, 0.3976], ["O", 0.6665, 0.6258, 0.1342], ["Ca", 0.7484, 0.3267, 0.8255], ["O", 0.384, 0.5789, 0.4367], ["O", 0.5719, 0.3498, 0.9036], ["Ca", 0.1517, 0.3981, 0.1637], ["O", 0.6726, 0.4289, 0.634], ["Hf", 0.5924, 0.0679, 0.0009], ["O", 0.732, 0.152, 0.4128], ["Hf", 0.618, 0.4743, 0.0225], ["Hf", 0.9025, 0.3978, 0.3225], ["Hf", 0.6277, 0.2284, 0.2655], ["Hf", 0.252, 0.5181, 0.548], ["O", 0.2777, 0.616, 0.6828], ["Ca", 0.4257, 0.5635, 0.8102], ["Hf", 0.8625, 0.1885, 0.0874], ["Hf", 0.3424, 0.1631, 0.2243], ["O", 0.8798, 0.9027, 0.9599], ["O", 0.8439, 0.5626, 0.3107], ["Hf", 0.5416, 0.5144, 0.538], ["N", 0.0138, 0.9139, 0.7243], ["O", 0.4296, 0.4778, 0.0293], ["Hf", 0.4128, 0.2986, 0.9749], ["Ca", 0.6428, 0.7914, 0.7413], ["O", 0.2926, 0.1489, 0.5391], ["Ca", 0.0055, 0.7314, 0.3603], ["Hf", 0.1442, 0.0246, 0.6587], ["Hf", 0.2806, 0.6847, 0.3175], ["Hf", 0.8477, 0.6038, 0.1213], ["O", 0.1441, 0.4792, 0.9696], ["Ca", 0.8387, 0.5469, 0.6376], ["N", 0.1627, 0.8169, 0.2687], ["O", 0.6007, 0.6197, 0.9101], ["Hf", 0.5241, 0.729, 0.0341], ["Hf", 0.4807, 0.0497, 0.7326], ["Ca", 0.7758, 0.9156, 0.1438], ["Hf", 0.9783, 0.4515, 0.9472], ["O", 0.7914, 0.4483, 0.0015], ["O", 0.9436, 0.9031, 0.4389], ["O", 0.053, 0.3125, 0.3212], ["O", 0.4032, 0.4034, 0.5813], ["O", 0.3882, 0.7363, 0.9244], ["O", 0.4883, 0.1364, 0.3482], ["O", 0.934, 0.6398, 0.972], ["O", 0.8104, 0.2846, 0.2306], ["N", 0.4314, 0.7184, 0.19], ["O", 0.6095, 0.5873, 0.3926], ["O", 0.3516, 0.9865, 0.2157], ["O", 0.4906, 0.1863, 0.1177], ["Hf", 0.1531, 0.2069, 0.9298], ["Ca", 0.822, 0.0378, 0.7971], ["O", 0.0982, 0.1606, 0.7702], ["O", 0.1441, 0.3769, 0.5514], ["Hf", 0.8986, 0.8463, 0.599], ["O", 0.6166, 0.9858, 0.8365], ["O", 0.1774, 0.0531, 0.9991], ["Hf", 0.4862, 0.875, 0.2485], ["Hf", 0.7115, 0.2669, 0.5512], ["O", 0.9286, 0.0531, 0.172], ["O", 0.3049, 0.9868, 0.7403], ["O", 0.9252, 0.4336, 0.7798], ["O", 0.1271, 0.8, 0.958], ["O", 0.0533, 0.1332, 0.53], ["O", 0.4503, 0.1221, 0.905], ["O", 0.1817, 0.1057, 0.3078], ["O", 0.5812, 0.3414, 0.4246], ["O", 0.8608, 0.7568, 0.214], ["O", 0.1941, 0.9067, 0.5321], ["Ca", 0.3533, 0.7948, 0.604], ["Hf", 0.1669, 0.2387, 0.4412], ["O", 0.2908, 0.3018, 0.859], ["O", 0.318, 0.2995, 0.3452], ["O", 0.533, 0.6428, 0.652], ["N", 0.5679, 0.8997, 0.0745], ["Ca", 0.0725, 0.931, 0.1073], ["O", 0.8602, 0.7228, 0.7368], ["Ca", 0.6266, 0.9919, 0.4929], ["Ca", 0.2362, 0.6399, 0.0265], ["Hf", 0.2331, 0.9426, 0.3662], ["Ca", 0.2904, 0.9154, 0.9242], ["N", 0.9951, 0.2713, 0.9966], ["O", 0.6, 0.3818, 0.1776], ["O", 0.2538, 0.5545, 0.2096], ["O", 0.8615, 0.3682, 0.4917], ["Ca", 0.9946, 0.2888, 0.6583], ["O", 0.1565, 0.6255, 0.442], ["O", 0.511, 0.9067, 0.6367], ["Hf", 0.4379, 0.2426, 0.4991], ["Hf", 0.9735, 0.7943, 0.869], ["O", 0.7581, 0.9322, 0.6321]]}, "structure_after_r2scan": {"lattice_angstrom": [[11.472, -0.076, -0.237], [-0.076, 11.389, 0.251], [-0.237, 0.251, 11.181]], "sites_fractional": [["O", 0.9742, 0.4805, 0.1597], ["O", 0.6514, 0.8556, 0.329], ["O", 0.6919, 0.1011, 0.1626], ["O", 0.7489, 0.1554, 0.9485], ["Hf", 0.7312, 0.6926, 0.3425], ["O", 0.2751, 0.2638, 0.0887], ["O", 0.8132, 0.2094, 0.6878], ["O", 0.8353, 0.6989, 0.4887], ["N", 0.5615, 0.1665, 0.615], ["Ca", 0.4603, 0.4983, 0.2524], ["Ca", 0.9228, 0.0914, 0.3762], ["O", 0.3805, 0.8281, 0.3996], ["O", 0.6691, 0.632, 0.1332], ["Ca", 0.7438, 0.3303, 0.823], ["O", 0.3825, 0.5692, 0.4325], ["O", 0.5696, 0.3594, 0.8998], ["Ca", 0.1549, 0.3941, 0.168], ["O", 0.679, 0.4308, 0.6335], ["Hf", 0.5891, 0.0715, 0.0012], ["O", 0.7306, 0.1552, 0.4167], ["Hf", 0.6184, 0.4801, 0.0202], ["Hf", 0.9085, 0.3949, 0.3205], ["Hf", 0.6282, 0.2278, 0.2644], ["Hf", 0.2558, 0.5108, 0.5488], ["O", 0.2757, 0.6095, 0.6821], ["Ca", 0.4261, 0.5638, 0.8107], ["Hf", 0.8607, 0.1912, 0.0882], ["Hf", 0.3452, 0.1626, 0.2265], ["O", 0.8824, 0.8997, 0.9586], ["O", 0.8305, 0.5504, 0.3042], ["Hf", 0.542, 0.5169, 0.5408], ["N", 0.0103, 0.9106, 0.7191], ["O", 0.432, 0.4809, 0.0231], ["Hf", 0.4126, 0.3011, 0.9705], ["Ca", 0.6394, 0.7873, 0.7437], ["O", 0.302, 0.152, 0.5531], ["Ca", 0.0086, 0.7394, 0.3684], ["Hf", 0.143, 0.0204, 0.6621], ["Hf", 0.2793, 0.6787, 0.3128], ["Hf", 0.8507, 0.6037, 0.1205], ["O", 0.1411, 0.4773, 0.9682], ["Ca", 0.8437, 0.5471, 0.632], ["N", 0.1624, 0.8162, 0.2651], ["O", 0.6001, 0.6315, 0.9076], ["Hf", 0.5217, 0.7327, 0.0326], ["Hf", 0.4755, 0.0498, 0.7303], ["Ca", 0.7754, 0.9163, 0.1457], ["Hf", 0.9763, 0.4528, 0.9473], ["O", 0.7902, 0.4521, 0.003], ["O", 0.9388, 0.9085, 0.4364], ["O", 0.0519, 0.2997, 0.3212], ["O", 0.4092, 0.4016, 0.5894], ["O", 0.3864, 0.7399, 0.9162], ["O", 0.4895, 0.1399, 0.3531], ["O", 0.9385, 0.638, 0.9713], ["O", 0.8128, 0.282, 0.2323], ["N", 0.4304, 0.7164, 0.1876], ["O", 0.6055, 0.5921, 0.3932], ["O", 0.3578, 0.9869, 0.217], ["O", 0.4911, 0.1887, 0.1172], ["Hf", 0.151, 0.2107, 0.9335], ["Ca", 0.8122, 0.0376, 0.7971], ["O", 0.099, 0.1525, 0.7744], ["O", 0.1491, 0.3702, 0.5494], ["Hf", 0.8891, 0.8468, 0.5955], ["O", 0.6118, 0.9889, 0.8396], ["O", 0.1796, 0.0576, 0.0099], ["Hf", 0.4864, 0.8686, 0.2508], ["Hf", 0.7145, 0.2705, 0.5504], ["O", 0.9263, 0.0527, 0.1711], ["O", 0.3023, 0.9776, 0.7474], ["O", 0.9265, 0.4321, 0.7778], ["O", 0.1279, 0.8048, 0.9577], ["O", 0.0563, 0.132, 0.5315], ["O", 0.4477, 0.1275, 0.9005], ["O", 0.1931, 0.1038, 0.3122], ["O", 0.5796, 0.3461, 0.4248], ["O", 0.8661, 0.7545, 0.2116], ["O", 0.195, 0.9092, 0.5314], ["Ca", 0.3462, 0.7971, 0.6182], ["Hf", 0.173, 0.2332, 0.4445], ["O", 0.2852, 0.3065, 0.8555], ["O", 0.3192, 0.3005, 0.3437], ["O", 0.5301, 0.6426, 0.6513], ["N", 0.5614, 0.9018, 0.0752], ["Ca", 0.063, 0.9299, 0.1025], ["O", 0.8574, 0.7197, 0.7345], ["Ca", 0.6184, 0.9961, 0.4921], ["Ca", 0.2358, 0.6388, 0.0153], ["Hf", 0.2396, 0.936, 0.3632], ["Ca", 0.2949, 0.9223, 0.9411], ["N", 0.9938, 0.2714, 0.9989], ["O", 0.6022, 0.3847, 0.1777], ["O", 0.2549, 0.5533, 0.2026], ["O", 0.8668, 0.3666, 0.4924], ["Ca", 0.9965, 0.2871, 0.6581], ["O", 0.1576, 0.6172, 0.4366], ["O", 0.5048, 0.9107, 0.6368], ["Hf", 0.4418, 0.2481, 0.5018], ["Hf", 0.973, 0.7944, 0.8682], ["O", 0.7519, 0.9305, 0.631]]}, "run_times": ["r²SCAN and HSE06 on the channel's crystal in our DFT code (8 atoms): 8 s on 16 vCPUs (Intel Xeon).", "melt, quench and vibrations of the glass with PET-MAD, 6 runs (101 atoms): 1,464 to 1,918 s each on 4 vCPUs (AMD EPYC).", "r²SCAN relaxation of the glass in our DFT code, 6 runs (101 atoms): 268 to 666 s each on 16 vCPUs (Intel Xeon).", "levels of the glass in our DFT code, once with HSE06 and twice with dielectric-dependent PBE0, 6 runs (101 atoms): 669 to 1,122 s each on 16 vCPUs (Intel Xeon).", "melt and quench of the insulator on the channel with PET-MAD, 10 runs (280 atoms): 559 to 4,342 s each on 16 vCPUs (AMD EPYC, Intel Xeon).", "r²SCAN relaxation of the stack in our DFT code, 10 runs (376 atoms): 267 to 807 s each on 16 vCPUs (Intel Xeon)."]}